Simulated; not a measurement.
{"formula": "CaCoSn3", "space_group": "I4mm", "property": "Mössbauer parameters", "of": {"nucleus": "119Sn"}, "method": {"name": "r²SCAN", "program": "dft", "known_error": "In our tests its isomer shifts missed 27 measured ones by 0.12 mm/s on average, and its splittings were typically a quarter off, and too large for tin(II)."}, "notes": ["The parameters are for atoms at rest. Velocities are for the γ ray of 23.87 keV. The splitting has the sign of eQVzz, for the excited level's tabulated quadrupole moment Q of −132 mb (Stone, IAEA, INDC(NDS)-0833, 2021). A site's number counts its element's sites in the structure's order.", "The isomer shift is against CaSnO₃ or SnO₂, from the density at the nucleus by a straight line that is fitted to the measured shifts of 27 sites. How well it ranks similar crystals hasn't been tested.", "Spin–orbit coupling is left out, which can move the gradients at and beside Sn. In our tests it moved some heavy elements' by next to nothing, and Bi's in Bi₂Se₃ by over half.", "The remaining notes are on the crystal's structure and ground state.", "r²SCAN puts the magnetic metals Cr, Fe and Co too low in energy beside many of their compounds, so one that has been made can seem unstable, most of all where that element is among its competing phases. r²SCAN puts grey tin, the reference for Sn, about 0.1 eV per atom too far below white tin, the metal (against the real difference in Mehl et al., arXiv:2010.07168). So a metal's formation energy can be about 0.1 eV too high for each Sn atom, as our fit to measured intermetallics also finds, with a wide scatter. That changes its energy above the hull only where elemental Sn is a competing phase."], "structure": {"cell": {"a": 4.642, "c": 10.855}, "sites": [["Ca", "2a", 0, 0, 0], ["Co", "2a", 0, 0, 0.3327], ["Sn", "2a", 0, 0, 0.5542], ["Sn", "4b", 0, 0.5, 0.2474]], "relaxed_in": "r²SCAN", "starting_structure": "a calculated one from the Open Quantum Materials Database"}, "values": {"sites": {"Sn1": {"isomer_shift_mm_per_s": 2.19, "quadrupole_splitting_mm_per_s": 1.03, "Vzz_1e21_V_per_m2": -12.4, "asymmetry": 0, "Vzz_axis": "along c (towards a neighbouring Co)"}, "Sn2": {"isomer_shift_mm_per_s": 2.1, "quadrupole_splitting_mm_per_s": -2.21, "Vzz_1e21_V_per_m2": 24.6, "asymmetry": 0.71, "Vzz_axis": "at right angles to c"}}, "mean_isomer_shift_mm_per_s": 2.13}, "ground_state": {"method": "r²SCAN", "program": "dft", "energy_above_hull_meV_per_atom": 94, "magnetic_order": "none"}, "notes_on_the_results": {"notes": ["By Löwdin's projections, Sn1's valence shell holds 1.50 s and 2.83 p electrons, of which the p orbital along the axis of Vzz holds 0.95 electrons, and the two across it 0.94 each on average; Sn2's valence shell holds 1.48 s and 2.71 p electrons, of which the p orbital along the axis of Vzz holds 0.73 electrons, and the two across it 0.99 each on average. These counts move charge from anions to cations, so they compare only between sites with like neighbours, and to about 0.03 electron. In our tests such counts followed large changes of a gradient, but not always those of about 10%. In a few test crystals an s electron was worth about +3.6 mm/s of shift, and a p electron −0.4."]}, "run_times": {"this_property": ["r²SCAN single point with electric field gradients (5 atoms, 3,888 k-points): 22 s on 16 vCPUs (Intel Xeon).", "r²SCAN single point with electric field gradients (5 atoms, 1,600 k-points): 35 s on 4 vCPUs (Intel Xeon).", "r²SCAN single point (5 atoms, 864 k-points): 33 s on 4 vCPUs (Intel Xeon).", "Together these used 10 vCPU-minutes."]}}